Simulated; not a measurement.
{"formula": "La2Pt3AuAl4", "space_group": "P-4m2", "property": "Mössbauer parameters", "of": {"nucleus": "197Au"}, "method": {"name": "r²SCAN", "program": "dft", "known_error": "Those of linear gold(I) were 11 to 38% too small, and those of square-planar gold(III) up to 1.9 mm/s off, most of all where the measured one is near zero."}, "notes": ["Spin–orbit coupling is left out, which can move the gradients at and beside Pt and Au. In our tests it moved some heavy elements' by next to nothing, and Bi's in Bi₂Se₃ by over half.", "The line was fitted to shifts from −1.47 to +2.45 mm/s, so one outside that range may be further off."], "structure": {"cell": {"a": 4.393, "c": 10.293}, "sites": [["La", "2g", 0, 0.5, 0.2527], ["Pt", "1a", 0, 0, 0], ["Pt", "2g", 0, 0.5, 0.6289], ["Au", "1b", 0.5, 0.5, 0], ["Al", "1c", 0.5, 0.5, 0.5], ["Al", "1d", 0, 0, 0.5], ["Al", "2g", 0, 0.5, 0.8714]], "relaxed_in": "r²SCAN", "starting_structure": "a calculated one from the Alexandria database"}, "values": {"sites": {"Au": {"isomer_shift_mm_per_s": null, "quadrupole_splitting_mm_per_s": 0.21, "Vzz_1e21_V_per_m2": 1.93, "asymmetry": 0, "Vzz_axis": "along c"}}}, "ground_state": {"method": "r²SCAN", "program": "dft", "energy_above_hull_meV_per_atom": 15, "magnetic_order": "none"}, "notes_on_the_results": {"notes": ["The parameters are for atoms at rest. Velocities are for the γ ray of 77.3 keV. The splitting has the sign of eQVzz, for the ground level's tabulated quadrupole moment Q of +547 mb (Stone, IAEA, INDC(NDS)-0833, 2021).", "At Au the isomer shift comes out as +4.43 mm/s.", "At Au, a coarser mesh of k-points changes the quadrupole splitting by 0.03 mm/s.", "By Löwdin's projections in the DFT code, Au's d orbitals hold 9.57 electrons, and dxy + dx²−y² − (dxz + dyz)/2 − dz² is +0.01, with z along the axis of Vzz. These counts move charge from anions to cations, so they compare only between sites with like neighbours, and to about 0.03 electron. A positive imbalance makes Vzz more positive, but uneven p orbitals, which aren't counted, often outweigh it.", "The isomer shift is against a source in Pt, from the density at the nucleus by a straight line that is fitted to the measured shifts of 12 sites. It misses those by nearly a fifth of their range, so the shift isn't given as a value."]}, "run_times": {"this_property": ["r²SCAN single point with electric field gradients (10 atoms, 1,960 k-points): 2.8 min on 4 vCPUs (Intel Xeon).", "r²SCAN single point with electric field gradients on a coarser k-mesh as a check (10 atoms, 968 k-points): 41 s on 4 vCPUs (Intel Xeon).", "r²SCAN single point (10 atoms, 432 k-points): 34 s on 4 vCPUs (AMD EPYC).", "Together these used 16 vCPU-minutes."]}}